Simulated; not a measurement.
{"formula": "SrIn2Al2", "space_group": "I4/mmm", "property": "optical response and colour of a metal", "method": {"name": "r²SCAN", "program": "dft", "known_error": "In our tests on 21 metals, its reflectance near 633 nm missed the measured one by 4 percentage points in the median, but by 19 to 28 in copper, TiN and AuAl₂, and in an earlier test by 38 in VN."}, "notes": ["The spectrum is that of independent particles, without local fields or spin–orbit coupling. The free electrons' damping isn't calculated, but taken as 0.1 eV. The transitions between bands are smeared by 0.1 eV, and their lifetimes, which would smooth peaks and dips, are left out.", "A reflectance is a flat surface's at normal incidence, and the colour is that of its mirror reflection in daylight. They and ε are means over polarisations. The film is free-standing and has that mean ε, and the sunlight is AM1.5G. The sphere is far smaller than the wavelength, and a value for a range is a mean over photon energy.", "The lowest plasmon is taken as the first energy at which ε₁ rises through zero with an ε₂ under 2, or under 5 if that zero is sharp. The strongest peak of energy loss can lie far higher. Over 8 eV ε₁ often grazes zero, so the plasmon can be many eV wide, and another zero could have counted. Its energy hasn't been tested against measurement."], "structure": {"cell": {"a": 4.632, "c": 11.83}, "sites": [["Sr", "2a", 0, 0, 0], ["In", "4e", 0, 0, 0.3811], ["Al", "4d", 0, 0.5, 0.25]], "relaxed_in": "r²SCAN", "starting_structure": "a calculated one from the Alexandria database"}, "values": {"unscreened_plasma_energy_of_free_electrons_eV": 4.47, "least_unscreened_plasma_energy_over_polarisations_eV": 2.43, "polarisation_of_plasmon_and_onset": "across c", "lowest_plasmon_eV": 11.79, "interband_onset_eV": null, "reflectance_percent": {"450 nm": 63, "550 nm": 60, "633 nm": 60, "650 nm": 61}, "permittivity_at_633_nm": {"ε1": 2.1, "ε2": 33}, "interband_ε2": {"0.5 eV": 21, "0.75 eV": 14, "1 eV": 13, "1.25 eV": 19, "1.5 eV": 23, "2 eV": 32, "3 eV": 20, "5 eV": 4.0}, "colour_CIELAB": {"L*": 82, "a*": -1, "b*": -2, "C*": 2}, "sunlight_absorbed_by_an_opaque_piece_percent": 40, "daylight_through_a_10_nm_film_percent": 13, "width_of_hyperbolic_range_eV": 0.37, "absorption_of_a_small_sphere_in_water_um2_per_um3": {"400 to 700 nm": 10, "700 to 1350 nm": 4.5}, "mean_interband_ε2_from_800_to_2500_nm": 17}, "ground_state": {"method": "r²SCAN", "program": "dft", "energy_above_hull_meV_per_atom": 74, "magnetic_order": "none"}, "notes_on_the_results": {"notes": ["The free electrons' plasma energy is 4.47 eV (5.2 across c and 2.4 along c). The plasmon is given for light polarised across c, where the crystal conducts best. That polarisation's ε₁ first rises through zero at 1.15 eV, but with an ε₂ of 19 that is too damped to count as a plasmon. The lowest zero that is sharp, or has little loss, is the plasmon at 11.79 eV.", "Up to 8 eV, the mean ε₂ of the transitions between bands has a local peak of 36 at 1.8 eV. For light polarised across c, the ε₂ of the transitions between bands is already over 1 at 0.3 eV, the lowest energy that is looked at, so no onset is given. A clear window, in which it stays under 1 just above the plasmon, is looked for only where the plasmon lies under 5 eV.", "At 633 nm, by axis, ε is −0.16 + 27i across c and 6.6 + 44i along c. Depending on the polarisation, it reflects 59% across c and 64% along c, a contrast of 5 points.", "The absorption of a small sphere of it in water has no strong, clear peak between 0.5 and 5 eV, but rises to 101 μm² per μm³ by 5 eV. The sphere's plasmon needs ε₁ near −3.5 and a small ε₂.", "From 0.54 eV to 0.91 eV the crystal is hyperbolic: ε₁ is negative for one polarisation and positive for another, and in both larger in size than ε₂. The loss matters least at 0.68 eV, where ε is −49 + 27i across c and 19 + 10i along c. Its lower end is set by the positive ε₁, and just beyond it ε is 9.7 + 10i along c. Its upper end is set by the negative ε₁, and just beyond it ε is −16 + 17i across c."]}, "run_times": {"this_property": ["r²SCAN single point with independent-particle optics (5 atoms, 512 k-points, 63 bands, k·p interpolation between the k-points): 49 s on 4 vCPUs (Intel Xeon)."]}}